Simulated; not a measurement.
{"formula": "BaCaTi2N4", "space_group": "P4mm", "property": "relaxed structure and formation energy", "method": {"name": "r²SCAN", "program": "dft", "known_error": "On compounds other than oxides and halides in our tests, it missed measured formation enthalpies by 0.06 eV per atom and volumes by 1.6% on average. Its competing phases and elements may have used any of our builds. Put on one zero, their energies agreed within 0.13 meV per atom in nine of ten, but about one magnetic run in fifty ended in another state."}, "notes": ["A learned potential took the relaxation's first steps, and DFT finished it. No distortion of lower symmetry was looked for, except any that an order of spins or orbitals brings, so the crystal may be unstable against one.", "The hull is built from a list of measured and predicted phases of these elements, in the same method. Most of those were relaxed by a learned potential and then loosely by DFT, which in a few left the potential's cell as it was.", "In our tests the cohesive energies of 22 transition metals missed by 0.4 eV per atom on average, and a compound carries its elements' errors in proportion.", "A label such as Ti1 counts that element's sites, in the structure's order.", "The formation energy is relative to bcc Ba, fcc Ca, ω-Ti (lower in r²SCAN than its usual form) and N₂ molecules.", "Our list of phases has no other structure of this formula, so none was compared."], "caution": "Some of these results are doubtful; see the notes after them.", "values": {"formation_energy_eV_per_atom": -1.534, "energy_above_hull_meV_per_atom": 49, "cohesive_energy_eV_per_atom": 5.61, "band_gap_eV": 1.06, "gap_is_direct": false, "least_direct_gap_eV": 1.17, "density_g_per_cm3": 4.63, "volume_Å3_per_atom": 14.76, "magnetic_order": "none", "dimensions_of_bonding": 3, "is_polar": true, "nearest_neighbours_Å": {"Ti–N": 1.82, "Ba–N": 2.64, "Ca–N": 2.68}, "neighbours": {"Ba": "5 N (1 at 2.64 and 4 at 2.76 Å) [BaN₅ square pyramid; 4 more N at 3.30 Å]", "Ca": "5 N (1 at 2.68 and 4 at 2.76 Å) [CaN₅ square pyramid; 4 more N at 3.25 Å]", "Ti1 and Ti2": "5 N (1 at 1.82 to 1.83 and 4 at 2.05 to 2.06 Å) and 4 Ti at 3.06 Å [TiN₅ square pyramid]", "N1": "1 Ti at 1.82 Å, 1 Ba at 2.64 Å and 4 Ca at 2.76 Å", "N2": "1 Ti at 1.83 Å, 1 Ca at 2.68 Å and 4 Ba at 2.76 Å", "N3": "4 Ti (2 at 2.05 and 2 at 2.06 Å)"}, "shortest_distances_of_other_pairs_Å": {"Ca–Ti": 3.27, "Ba–Ti": 3.31, "Ba–Ca": 3.73, "Ba–Ba": 3.9, "Ca–Ca": 3.9}, "lowest_mixture_of_other_formulas": [{"formula": "BaTiN2", "space_group": "P4/nmm", "share_of_atoms": 0.5, "formation_energy_eV_per_atom": -1.525, "structure_is_by_analogy": true}, {"formula": "CaTiN2", "space_group": "Pmmn", "share_of_atoms": 0.5, "formation_energy_eV_per_atom": -1.64}], "energy_above_that_mixture_meV_per_atom": 49}, "structure": {"cell": {"a": 3.898, "c": 7.773}, "sites": [["Ba", "1a", 0, 0, 0], ["Ca", "1b", 0.5, 0.5, 0.3236], ["Ti", "1a", 0, 0, 0.5742], ["Ti", "1b", 0.5, 0.5, 0.744], ["N", "1a", 0, 0, 0.3398], ["N", "1b", 0.5, 0.5, 0.979], ["N", "2c", 0.5, 0, 0.6577]], "relaxed_in": "r²SCAN", "before_relaxation": {"source": "a calculated one from the Open Quantum Materials Database", "space_group": "P4mm", "cell": {"a": 3.919, "c": 7.71}, "sites": [["Ba", "1a", 0, 0, 0], ["Ca", "1b", 0.5, 0.5, 0.3233], ["Ti", "1a", 0, 0, 0.579], ["Ti", "1b", 0.5, 0.5, 0.7485], ["N", "1a", 0, 0, 0.3398], ["N", "1b", 0.5, 0.5, 0.9902], ["N", "2c", 0.5, 0, 0.6638]]}}, "notes_on_the_results": {"notes": ["In a separate calculation of its elastic constants at 0 K, a strain lowered the structure's energy, so it came out mechanically unstable. These values are for it undistorted.", "Through its 5 N, Ba shares edges with 4 Ba and 4 Ca, and corners with 4 Ba (Ba–N–Ba 173°) and 5 Ti. Through its 5 N, Ca shares edges with 4 Ba and 4 Ca, and corners with 4 Ca (Ca–N–Ca 175°) and 5 Ti. Through its 5 N, Ti1 shares edges with 4 Ti, and corners with 1 Ba, 4 Ca and 4 Ti (Ti–N–Ti 143°). Through its 5 N, Ti2 shares edges with 4 Ti, and corners with 4 Ba, 1 Ca and 4 Ti (Ti–N–Ti 142°).", "No lower state came from starting with parallel or opposed spins.", "The band gap is indirect, from M to Γ. The least direct gap lies at Γ.", "At its size, the gap in r²SCAN is typically 20 to 40% too narrow, by our tests, and can be under half the real one."]}, "run_times": {"relaxation_and_ground_state": ["The learned potential PET-MAD, first guess at the structure, which DFT may not use (8 atoms): 16 s on 4 vCPUs (AMD EPYC).", "r²SCAN single point, 4 runs (8 atoms): from 6 s (75 k-points, light settings) to 11 s (64 k-points, spin-polarised) on 4 vCPUs (AMD EPYC), summing to 34 s.", "r²SCAN relaxation (8 atoms, 144 k-points, 7 steps): 19 s on 4 vCPUs (AMD EPYC).", "r²SCAN single point with band energies, 3 runs (8 atoms, 64 k-points): from 7 s (bands at 5 k-points) to 14 s (bands at 70 k-points) on 4 vCPUs (AMD EPYC), summing to 30 s.", "Together these used 6.6 vCPU-minutes."]}}